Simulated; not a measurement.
{"conductor": "TaSi2 (C40)", "space_group": "P6_222 (180)", "shape": "a free-standing (10-11) film with both faces ending in Si that, as cut, lies 0.67 Å above the next layer, of Si", "atoms_in_the_bare_cut's_repeat": "Ta3Si8", "nominal_thickness_nm_at_r²SCAN's_lattice": 0.43, "series": ["The (10-11) films of TaSi2 (C40) with both faces ending in Si that, as cut, lies 0.67 Å above the next layer, of Si"], "about": "The ballistic conductance counts the channels that are open along the current, with the atoms at rest. It's the most that this perfect periodic structure could pass, with ideal contacts, and isn't a resistivity: a real line conducts far less once it's longer than a mean free path, and roughness can scatter its surface's states most.", "method": "Plane-wave PAW DFT in VASP, in r²SCAN, PBEsol and RPBE, at 450 eV, with the datasets Si and Ta_pv, about 15 Å of vacuum and no dipole correction. The structure is r²SCAN's, and in PBEsol and RPBE it's scaled evenly to that method's own bulk volume, without being relaxed again. The self-consistent run, which gives the work function, has a Gaussian smearing of 0.06 eV, and k-points that span 60 Å or more. In its fixed potential we took the bands and their slopes at 540 k-points in r²SCAN, on a mesh that is 3 times as fine near the Fermi level. Our own script then continued each level linearly across its cell of that mesh, found the chemical potential at 300 K, and averaged the number of open channels over the electrons' energies. The bulk's values are calculated likewise, along the same direction. The nominal thickness is that of a layer that holds the conductor's atoms at the bulk's mean volume for an atom. The excess energy is at 0 K, over as much of the bulk crystal as its atoms make, with the rest as diamond Si. That is a lower bound, as the conductor may form a richer compound before it can stand beside that element. 1 fΩ m² is 10⁻¹⁵ Ω m², and one quantum is 77.5 µS.", "structure_found_by": "It's a flat cut through the crystal. It keeps r²SCAN's bulk lattice along its plane, in the shortest repeat. PBEsol relaxed all its atoms, both as cut and from a shaken start with no symmetry. The shaken one ended no lower, to within 5 meV, so r²SCAN then relaxed the other. Longer repeats and other packings weren't searched, so it needn't be the lowest form, and a real film might reconstruct or break up. r²SCAN's relaxation has 0.1 eV of smearing, and k-points that span 40 Å or more. With those it also tried a start with parallel moments and one with mixed signs. The cell is 0.018 eV lower with moments, so it was relaxed again with them, and the other methods start from those. Each method's final run also started from larger moments, whose state is taken, with no further relaxation, if it's over 3 meV lower. Another magnetic order may be lower still.", "tests": "Our sums gave free electrons' exact conductance within 1% in one, two and three dimensions, but they can miscount at a node or a small gap, usually upwards, unless the mesh there is very fine. Several metals' bulk conductances are within about 1% of those that a second code, our DFT code, gave by another method, and CoSi's and CuAl2's within 3%. A finer mesh moved most tested bulks' by at most about 1%. In seven films, of Cu, Ru, Mo, NiAl, MoP, CoSi and NbAs, a cutoff of 600 eV, 5 Å more vacuum, denser k-points or a finer mesh for the bands moved r²SCAN's conductance by at most 1.1%, its excess energy by 0.4% and its work function by 0.03 eV (0.7%). ", "lab_check": "The conductance hasn't been checked against measurements. The work functions missed our check, on 24 clean faces of ten elements, in films of 1.5 nm or more, against Derry, Kern and Worth's recommended values (as arXiv:1902.07811 quotes them). On average r²SCAN's were 0.28 eV (5.9%) off, PBEsol's 0.20 eV (4.2%) and RPBE's 0.41 eV (8.7%), mostly too low, where our mark was 5%. Their changes between faces were 38 to 43% off, against a mark of 35%, though about 89% had the right sign.", "doubts": ["Some of these results are doubtful; see the notes after them."], "results": {"r²SCAN": {"ballistic_conductance_along": {"[1-210]": {"in_quanta_of_2e2_over_h_per_nm_of_width": 1.18, "per_area_of_the_cross_section_per_fOhm_m2": 0.213, "the_bulk's_per_fOhm_m2": 0.373, "over_the_bulk's": 0.572, "quanta_with_the_chemical_potential_shifted_by_eV": {"-0.2": 2.13, "-0.1": 2.14, "+0.1": 2.02, "+0.2": 1.7}, "percent_in_the_up_spin": 48, "conductivity_over_the_bulk's_if_all_states_had_one_lifetime": 0.339}, "[11-2-3]": {"in_quanta_of_2e2_over_h_per_nm_of_width": 1.06, "per_area_of_the_cross_section_per_fOhm_m2": 0.192, "the_bulk's_per_fOhm_m2": 0.375, "over_the_bulk's": 0.513, "quanta_with_the_chemical_potential_shifted_by_eV": {"-0.2": 1.91, "-0.1": 1.9, "+0.1": 1.74, "+0.2": 1.27}, "percent_in_the_up_spin": 46, "conductivity_over_the_bulk's_if_all_states_had_one_lifetime": 0.192}}, "density_of_states_at_the_chemical_potential_per_eV_and_atom_of_the_conductor": 0.344, "the_bulk's_density_of_states": 0.301, "work_function_eV": 4.98, "excess_energy_eV_per_atom": 0.87, "excess_energy_per_nominal_surface_J_m2": 2.07, "moments_in_the_atoms'_spheres_muB": {"least": 0.0, "most": 0.32, "sum": 0.48}}, "PBEsol": {"lengths_scaled_by": 0.9975, "ballistic_conductance_along": {"[1-210]": {"in_quanta_of_2e2_over_h_per_nm_of_width": 2.52, "per_area_of_the_cross_section_per_fOhm_m2": 0.457, "the_bulk's_per_fOhm_m2": 0.374, "over_the_bulk's": 1.22, "quanta_with_the_chemical_potential_shifted_by_eV": {"-0.2": 2.13, "-0.1": 1.88, "+0.1": 1.78, "+0.2": 1.75}, "percent_in_the_up_spin": 48, "conductivity_over_the_bulk's_if_all_states_had_one_lifetime": 0.654}, "[11-2-3]": {"in_quanta_of_2e2_over_h_per_nm_of_width": 2.41, "per_area_of_the_cross_section_per_fOhm_m2": 0.437, "the_bulk's_per_fOhm_m2": 0.381, "over_the_bulk's": 1.15, "quanta_with_the_chemical_potential_shifted_by_eV": {"-0.2": 2.04, "-0.1": 1.75, "+0.1": 1.37, "+0.2": 1.13}, "percent_in_the_up_spin": 49, "conductivity_over_the_bulk's_if_all_states_had_one_lifetime": 0.415}}, "density_of_states_at_the_chemical_potential_per_eV_and_atom_of_the_conductor": 0.891, "the_bulk's_density_of_states": 0.326, "work_function_eV": 4.97, "excess_energy_eV_per_atom": 0.902, "excess_energy_per_nominal_surface_J_m2": 2.15, "moments_in_the_atoms'_spheres_muB": {"least": 0.0, "most": 0.12, "sum": 0.22}}, "RPBE": {"lengths_scaled_by": 1.0097, "ballistic_conductance_along": {"[1-210]": {"in_quanta_of_2e2_over_h_per_nm_of_width": 1.7, "per_area_of_the_cross_section_per_fOhm_m2": 0.305, "the_bulk's_per_fOhm_m2": 0.37, "over_the_bulk's": 0.825, "quanta_with_the_chemical_potential_shifted_by_eV": {"-0.2": 2.03, "-0.1": 2.19, "+0.1": 1.96, "+0.2": 1.6}, "percent_in_the_up_spin": 50, "conductivity_over_the_bulk's_if_all_states_had_one_lifetime": 0.476}, "[11-2-3]": {"in_quanta_of_2e2_over_h_per_nm_of_width": 1.67, "per_area_of_the_cross_section_per_fOhm_m2": 0.299, "the_bulk's_per_fOhm_m2": 0.372, "over_the_bulk's": 0.805, "quanta_with_the_chemical_potential_shifted_by_eV": {"-0.2": 1.89, "-0.1": 1.91, "+0.1": 1.63, "+0.2": 1.12}, "percent_in_the_up_spin": 50, "conductivity_over_the_bulk's_if_all_states_had_one_lifetime": 0.313}}, "density_of_states_at_the_chemical_potential_per_eV_and_atom_of_the_conductor": 0.568, "the_bulk's_density_of_states": 0.338, "work_function_eV": 4.82, "excess_energy_eV_per_atom": 0.763, "excess_energy_per_nominal_surface_J_m2": 1.78, "moments_in_the_atoms'_spheres_muB": {"least": 0.0, "most": 0.26, "sum": 0.38}}, "PBEsol+SOC": {"no_result": "It's magnetic in PBEsol, and we added spin–orbit coupling only where there are no moments."}}, "agreement_on_the_conductance_per_area": {"[1-210]": {"range_across_methods_as_percent_of_their_mean": 75, "it_is": "above the bulk's in some methods, and below it in others"}, "[11-2-3]": {"range_across_methods_as_percent_of_their_mean": 79, "it_is": "above the bulk's in some methods, and below it in others"}}, "inside_the_film": {"about": "In r²SCAN. The shares of the conductance along [1-210] weigh each state by its projections on the atoms' spheres, which favour d orbitals.", "layers": 11, "spacings_of_the_top_layers_in_the_bulk_and_here_A": [[0.059, 0.202], [0.613, 0.521], [0.496, 0.584]], "percent_of_the_conductance_by_layer_from_the_top": [["Si", 3.4], ["Si", 5.4], ["Si", 3.4], ["Si", 4.1], ["Ta", 21.1], ["Ta", 25.2], ["Ta", 21.1], ["Si", 4.1], ["Si", 3.4], ["Si", 5.4], ["Si", 3.4]]}, "structure_in_r²SCAN": {"repeat_A": [[4.7827, 0.0, 0.0], [2.3914, 7.7549, 0.0]], "currents'_directions": {"[1-210]": [1.0, 0.0, 0.0], "[11-2-3]": [0.295, -0.956, 0.0]}, "atoms_A": [["Si", 3.746, 10.084, 7.557], ["Si", 0.929, 4.674, 7.759], ["Si", 4.761, 7.176, 8.28], ["Si", 3.567, 4.184, 8.864], ["Ta", 1.314, 9.427, 8.53], ["Ta", 2.335, 6.466, 9.3], ["Ta", 1.314, 3.506, 10.07], ["Si", 3.567, 8.748, 9.736], ["Si", -0.022, 5.757, 10.32], ["Si", 0.929, 8.259, 10.841], ["Si", -1.037, 2.849, 11.043]], "their_moments_muB": [0.0, 0.02, 0.0, 0.01, 0.03, 0.3, 0.03, 0.01, 0.0, 0.02, 0.0]}, "notes_on_the_results": {"doubts": ["It has moments in r²SCAN, unlike the bulk in these runs. r²SCAN tends to overestimate a metal's moments, so they may be too large or spurious.", "The methods differ by over half on the largest moment, which is part of their spread.", "In r²SCAN the conductance changes by over half within 0.1 eV of the chemical potential, so a small error in the levels would move it much."]}, "run_times": ["r²SCAN relaxation of a bulk crystal, in VASP, 4 runs (2 to 9 atoms): 14 to 241 s each on 16 vCPUs (AMD EPYC, Intel Xeon).", "r²SCAN bands of a bulk crystal, in VASP (9 atoms): 383 s on 32 vCPUs (Intel Xeon).", "PBEsol relaxation of a bulk crystal, in VASP, 4 runs (2 to 9 atoms): 5 to 92 s each on 16 vCPUs (AMD EPYC, Intel Xeon).", "PBEsol bands of a bulk crystal, in VASP (9 atoms): 187 s on 32 vCPUs (AMD EPYC).", "RPBE relaxation of a bulk crystal, in VASP, 4 runs (2 to 9 atoms): 10 to 143 s each on 16 vCPUs (AMD EPYC, Intel Xeon).", "RPBE bands of a bulk crystal, in VASP (9 atoms): 181 s on 32 vCPUs (AMD EPYC).", "PBEsol bands with spin–orbit coupling of a bulk crystal, in VASP (9 atoms): 596 s on 32 vCPUs (AMD EPYC).", "PBEsol relaxation of a film, in VASP, 2 runs (11 atoms): 274 to 459 s each on 16 vCPUs (AMD EPYC).", "r²SCAN relaxation of a film, in VASP, 2 runs (11 atoms): 915 to 2,725 s each on 16 vCPUs (AMD EPYC).", "r²SCAN single point of a film, in VASP, 3 runs (11 atoms): 517 to 772 s each on 16 vCPUs (AMD EPYC).", "r²SCAN bands of a film, in VASP (11 atoms): 14,133 s on 16 vCPUs (Intel Xeon).", "r²SCAN single point of a bulk crystal, in VASP, 2 runs (2 to 9 atoms): 27 to 887 s each on 16 vCPUs (AMD EPYC, Intel Xeon).", "PBEsol bands of a film, in VASP (11 atoms): 5,400 s on 16 vCPUs (Intel Xeon).", "PBEsol single point of a film, in VASP (11 atoms): 320 s on 16 vCPUs (AMD EPYC).", "PBEsol single point of a bulk crystal, in VASP, 2 runs (2 to 9 atoms): 9 to 434 s each on 16 vCPUs (Intel Xeon).", "RPBE bands of a film, in VASP (11 atoms): 8,425 s on 16 vCPUs (AMD EPYC).", "RPBE single point of a film, in VASP (11 atoms): 293 s on 16 vCPUs (AMD EPYC).", "RPBE single point of a bulk crystal, in VASP, 2 runs (2 to 9 atoms): 9 to 592 s each on 16 vCPUs (AMD EPYC)."]}